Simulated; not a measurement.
{"step": "CH2CHCHC* → CHCHCHC* + H*", "face": "Co(0001)", "about": "Part of a network of reactions for the thermal atomic layer deposition of Co on itself. The slab was cut from the crystal at rev-vdW-DF2's lattice (a = 2.478, c = 4.003 Å), and is 6.0 Å thick, with its lowest 50% of atoms held. It's a magnet in rev-vdW-DF2, with up to 1.7 μB on an atom, and the learned potentials that proposed its structures take no spin. In rev-vdW-DF2's tests of this slab with Cl, CO and an adatom, a finer k-mesh than the energies' moved an energy of adsorption by up to 0.02 eV (1.2%), a wider cell (where the site was the same) by 0.01 eV (0.7%), and more held layers by 0.02 eV (0.9%), where the percentages are of those energies' mean size. r²SCAN+rVV10 makes the clean slab a stronger magnet than rev-vdW-DF2 does (1.80 μB an atom against 1.67), and can stand apart on it: counted from CH₄ and H₂, it puts a C atom 0.67 eV higher, against at most 0.13 on the pure metals without spin.", "method": "Plane-wave PAW DFT in our DFT code. rev-vdW-DF2 made the structures and vibrations, from starts that learned potentials proposed, and r²SCAN+rVV10, optB88-vdW and RPBE are single points on those structures. optB88-vdW is close kin to rev-vdW-DF2, so their agreement shows little, and RPBE has no dispersion, so it binds large fragments too weakly. A star marks what is adsorbed. Each fragment is alone in its cell on a clean face, where a film that grows is crowded and rough. Energies are electronic, with no zero-point energy unless they say so. The slab is Co64, with its lowest 32 atoms held, in a cell of 0.85 nm² by 22.5 Å, with a dipole correction. Its k-mesh is 2×2 shifted for structures and 3×3 shifted for energies, which are extrapolated from a Gaussian smearing of 0.2 eV. Each energy had a search for lower electronic states. rev-vdW-DF2's also tested for a magnet, and the other methods have spin only where it found one. Wavenumbers are with the slab held still, so by the reduced mass the stretch of a bond to one of its atoms is too low, by up to about half where that atom is much the lighter. Reactants and products are each at their lowest found, and apart, from runs that aren't among those timed here. Atoms count as bonded within 1.22 times the sum of their covalent radii plus 0.1 Å, and hollows of different stacking aren't told apart.", "search": "The learned potential PET-MAD began 18 scans and 40 guesses with the bonds half made, and refined the lowest, which it also tried at 24 other places. Another learned potential climbed from 32 copies of the lowest tops. DFT tried 4 of the lowest paths, and a lower one may exist. Moves between sites and conformers are taken to be faster than the step. One calculator jumped between all these structures, which is the likely cause of any warning on its trajectory's energy.", "known_errors": ["Against 15 barriers of small molecules on Ru, Rh, Ir and NiAl, derived from measurements (three are those of functionals that match molecular beams, one of them RPBE), the mean absolute error was 0.41 eV (46% of the mean size) in rev-vdW-DF2, 0.50 (55%) in r²SCAN+rVV10, 0.35 (39%) in optB88-vdW and 0.16 (18%) in RPBE. On average rev-vdW-DF2 put the 7 from the gas 0.56 eV (77%) too low, the 5 splittings on the surface 0.29 eV (31%) too low and the 3 recombinations 0.28 eV (22%) too high. In rev-vdW-DF2, 29 differences between them of over 0.2 eV (0.87 on average) were 58% off, and 86% had the right sign. So rev-vdW-DF2 missed our pass mark (0.2 eV and 25%, with differences under 50% off and 85% right in sign). RPBE met it. Trends between faces are barely tested. No measured case had a halogen, a precursor or a large ligand, or was on Mo or a silicide.", "A random 162 steps were searched again on PET-MAD alone, about three times as hard and from another seed. In rev-vdW-DF2 its top was over 0.1 eV lower (about 14% of a typical barrier) in 24, and that much higher in 11. Only 10 of the lower ones were converged saddles that lead to the products, and those were at most 0.5 eV lower.", "As a test of the program alone, VASP made r²SCAN+rVV10 single points on the same structures for 1099 steps of smaller fragments without spin. Its barriers differed from our DFT code's by a mean 0.004 eV (0.6% of their mean size), and by at most 0.03."], "outcome": "The top is a saddle that was converged on DFT's forces, with a negative curvature along its mode. DFT relaxations from its two sides gave the structures before and after it. Those could stop at 0.05 eV/Å, so either may be a shelf and no true minimum.", "top_above_the_reactants_eV": {"rev-vdW-DF2": 0.42, "r²SCAN+rVV10": 0.44, "optB88-vdW": 0.54, "RPBE": 0.59, "range": "0.17 eV, 34% of their mean size (0.12 eV without RPBE)"}, "reaction_energy_eV": {"rev-vdW-DF2": -0.19, "r²SCAN+rVV10": -0.18, "optB88-vdW": -0.09, "RPBE": -0.02, "range": "0.17 eV, 142% of their mean size (0.10 eV without RPBE)", "signs": "too near zero to tell"}, "rates": {"about": "By transition-state theory, at kT/h over the highest in free energy of the top and the two sides, with no tunnelling, diffusion or count of equivalent paths. Where two fragments meet, a constant is per site, and is to be multiplied by both coverages. The adsorbate's atoms vibrate harmonically on a rigid slab, with imaginary modes and those under 50 cm⁻¹ raised to that, which understates the entropy of what is loosely bound.", "°C": [200, 300, 400], "forward": {"rev-vdW-DF2_zero_point_change_to_the_top_eV": -0.15, "rev-vdW-DF2_prefactor_over_the_top_at_300_°C_per_s": "3.8e+12", "log10_rate_constant_per_s": {"rev-vdW-DF2": [9.6, 10.1, 10.5], "r²SCAN+rVV10": [9.4, 10.0, 10.4], "optB88-vdW": [8.3, 9.1, 9.7], "RPBE": [7.8, 8.7, 9.3], "range": [1.8, 1.4, 1.2], "range_without_RPBE": [1.3, 1.0, 0.8]}}, "backward": {"rev-vdW-DF2_zero_point_change_to_the_top_eV": 0.0, "rev-vdW-DF2_prefactor_over_the_top_at_300_°C_per_s": "1.0e+13", "log10_rate_constant_per_s": {"rev-vdW-DF2": [6.5, 7.6, 8.5], "r²SCAN+rVV10": [6.4, 7.6, 8.4], "optB88-vdW": [6.3, 7.6, 8.4], "RPBE": [6.4, 7.6, 8.5], "range": [0.2, 0.0, 0.1], "range_without_RPBE": [0.2, 0.0, 0.1]}}}, "in_rev-vdW-DF2": {"apart": {"CH2CHCHC*": "C to 3 Co; C to 1 Co (×3)", "CHCHCHC*": "C to 3 Co (×2); C to 1 Co (×2)", "H*": "H to 3 Co"}, "along_the_path": {"before": {"eV_against_the_top_on_the_structures_mesh": -0.3, "parting_C6–H7_Å": 1.12, "bonded": "C to 3 Co; C to 1 Co (×2); C to 2 Co"}, "top": {"eV_against_the_top_on_the_structures_mesh": 0.0, "parting_C6–H7_Å": 1.58, "bonded": "C to 3 Co (×2); C to 1 Co (×2); H to 1 Co"}, "after": {"eV_against_the_top_on_the_structures_mesh": -0.46, "parting_C6–H7_Å": 2.59, "bonded": "C to 3 Co (×2); C to 1 Co (×2); H to 3 Co"}}, "at_the_top": {"bonds_to_the_slab_Å": {"C1–Co(s)": [1.82, 1.89, 1.92], "C2–Co(s)": [2.15], "C4–Co(s)": [2.19], "C6–Co(s)": [1.96, 2.03, 2.05], "H7–Co(s)": [1.53]}, "own_bonds_Å": {"C1–C2": 1.42, "C2–H3": 1.09, "C2–C4": 1.45, "C4–H5": 1.09, "C4–C6": 1.44, "C6–H8": 1.13}, "bader_charge_e": -0.95, "bader_charges_e": {"C1": -0.51, "C2": -0.07, "H3": 0.06, "C4": -0.07, "H5": 0.05, "C6": -0.4, "H7": -0.04, "H8": 0.04}, "work_function_eV": {"clean": 5.21, "with_it": 4.5}, "d_band_centre_of_the_bonded_atoms_when_clean_eV": -1.39, "moment_of_the_cell_μB": {"clean": 106.89, "with_it": 103.49}, "largest_move_of_a_slab_atom_Å": 0.17, "wavenumbers_cm-1": "835i 180 205 298 346 393 477 492 540 559 739 756 795 877 968 1055 1132 1178 1311 1349 1782 2704 3047 3061", "structure_Å": "C1 0.00 0.00 1.19; C2 0.53 0.99 2.06; H3 -0.07 1.59 2.75; C4 1.97 0.97 2.17; H5 2.49 1.54 2.94; C6 2.62 -0.11 1.48; H7 1.82 -1.47 1.48; H8 3.56 -0.52 1.95; Co(s) -1.17 -0.80 0.06; Co(s) 1.37 -0.86 0.15; Co(s) 0.13 1.45 -0.01; Co(s) 2.61 1.40 0.12; Co(s) 3.88 -0.77 0.00"}}, "run_times": ["a search for a fragment's poses with the learned potential PET-MAD (72 atoms): 426 s on 16 vCPUs (AMD EPYC).", "a search for a step's saddles with the learned potential PET-MAD (72 atoms): 574 s on 16 vCPUs (AMD EPYC).", "rev-vdW-DF2 search for a saddle and its ends in our DFT code, with the learned potential PET-MAD choosing the steps, 2 runs (72 atoms): 1,009 to 2,730 s each on 16 vCPUs (Intel Xeon).", "rev-vdW-DF2 relaxation of a slab in our DFT code (64 atoms): 82 s on 16 vCPUs (Intel Xeon).", "rev-vdW-DF2 single point on a slab in our DFT code, with a search for lower electronic states, 3 runs (64 to 72 atoms): 138 to 339 s each on 16 vCPUs (Intel Xeon).", "r²SCAN+rVV10 single point on a slab in our DFT code, with a search for lower electronic states, 2 runs (64 to 72 atoms): 241 to 380 s each on 16 vCPUs (AMD EPYC, Intel Xeon).", "optB88-vdW single point on a slab in our DFT code, with a search for lower electronic states, 2 runs (64 to 72 atoms): 182 to 277 s each on 16 vCPUs (AMD EPYC, Intel Xeon).", "RPBE single point on a slab in our DFT code, with a search for lower electronic states, 2 runs (64 to 72 atoms): 124 to 202 s each on 16 vCPUs (AMD EPYC, Intel Xeon).", "searches for saddles and their ends with a learned potential, and not DFT (72 atoms): 17 s on one shared H100.", "rev-vdW-DF2 force constants of an adsorbate by finite differences in our DFT code, 2 runs (72 atoms): 539 to 1,953 s each on 16 vCPUs (AMD EPYC, Intel Xeon)."]}